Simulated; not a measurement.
{"formula": "Mo3Cr3Ge2", "space_group": "Pmm2", "property": "plasma frequency and Fermi velocity", "method": {"name": "r²SCAN", "program": "The DFT code and BoltzTraP2 26.3.1", "known_error": "In our tests on 28 metals, its plasma frequencies missed the measured ones by 13% in the median and were mostly too high, most of all in the magnets Fe and FeSn, at 1.7 and 2.6 times the measured."}, "notes": ["BoltzTraP2 interpolated the bands from 1337 irreducible k-points. The sums over the Fermi surface are at 300 K, without spin–orbit coupling. The plasma frequency is Drude's, unscreened. All electrons are taken to have one mean free path λ, which isn't calculated. Correlations that make electrons heavier are left out.", "These are the figures of the magnetic order that is given, and can change much with that order.", "The remaining notes are on the crystal's structure and ground state.", "r²SCAN puts the magnetic metals Cr, Fe and Co too low in energy beside many of their compounds, so one that has been made can seem unstable, most of all where that element is among its competing phases.", "r²SCAN can give a metal moments that are too large, or that the real one lacks, and can choose the wrong order."], "caution": "The crystal's structure or ground state is in some doubt; see the notes after the results.", "values": {"plasma_frequency_eV": 3.94, "rms_fermi_velocity_1e5_m_per_s": 3.8, "resistivity_times_mean_free_path_1e-16_ohm_m2": 12.8, "lowest_plasma_frequency_eV": 3.63, "highest_plasma_frequency_eV": 4.32, "resistivity_times_mean_free_path_along_best_axis_1e-16_ohm_m2": 11.3, "resistivity_times_mean_free_path_along_worst_axis_1e-16_ohm_m2": 14.2, "spin_polarisation_of_current_percent": 7}, "structure": {"cell": {"a": 4.759, "b": 4.916, "c": 4.811}, "sites": [["Mo", "1a", 0, 0, 0], ["Mo", "2h", 0.5, 0.2514, 0.2447], ["Cr", "1a", 0, 0, 0.5056], ["Cr", "2f", 0.248, 0.5, 0.7485], ["Ge", "1b", 0, 0.5, 0.2526], ["Ge", "1c", 0.5, 0, 0.7388]], "relaxed_in": "r²SCAN", "starting_structure": "a calculated one from the Open Quantum Materials Database"}, "ground_state": {"method": "r²SCAN", "program": "dft", "energy_above_hull_meV_per_atom": 75, "magnetic_order": "ferrimagnetic", "kind_of_order_is_decided_in_this_method": false}, "notes_on_the_results": {"notes": ["The plasma frequency is 4.32 eV along b, 3.83 along c and 3.63 along a, with a root mean square of 3.94.", "The resistivity times λ is 11.3 × 10⁻¹⁶ Ω m² along b, 13.2 along c and 14.2 along a, with a harmonic mean of 12.8.", "The mean plasma frequency is 2.87 eV for the majority spin and 2.69 eV for the minority spin, which add in squares. In these sums the two spins have 0.35 and 0.23 states per eV and atom, with root-mean-square velocities of 3.56 and 4.12 × 10⁵ m/s. With one relaxation time, the current's spin polarisation is 7%, in favour of the majority spin.", "The remaining notes are on the crystal's structure and ground state.", "The magnetic order is undecided, since most of the net moment is that of Cr spins, alone or in chains or layers, on which the other spins' couplings largely cancel, and no order was obtained that differs only in that these alternate.", "In its magnetic order, a distortion shifts atoms by up to 0.02 Å, which is averaged out in the structure that is given."]}, "run_times": {"this_property": ["r²SCAN single point with band energies, 6 runs (8 atoms, 770 k-points, spin-polarised): from 41 s (bands at 185 k-points) to 61 s (bands at 320 k-points) on 16 vCPUs (AMD EPYC), summing to 5.4 min.", "BoltzTraP2, band interpolation and Boltzmann transport, 3 runs (8 atoms, 11 bands): from 8 s (185 irreducible k-points) to 15 s (1,337 irreducible k-points) on 4 vCPUs (AMD EPYC), summing to 31 s.", "Together these used 88 vCPU-minutes."]}}